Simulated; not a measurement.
{"formula": "Ca3Ga4", "space_group": "Immm", "property": "surface energy and work function", "of": {"face": "(1 0 1)", "termination": "half a plane of Ca, with Ca at 0.79 Å and Ga at 1.54 Å beneath it as cut"}, "method": {"name": "r²SCAN on a slab", "program": "dft", "known_error": "In our r²SCAN tests, work functions were 0.2 eV too low on average and up to 0.7 (37 faces of 16 crystals), and five elements' mean surface energies within 21% of measurement; compounds' are untested."}, "notes": ["The surface stress is rough: in our test on one face of a metal, it went from 0.8 to 1.9 N/m with the mesh and the thickness.", "The cut leaves half of one plane on each side, and a face that ends in a whole plane can have very different values.", "The cut breaks 29.4 Ca–Ga (3.11 to 3.37 Å) and 4.9 Ca–Ca (3.89 Å) bonds per nm², for the two new faces together.", "The slab is bare and stoichiometric. A learned potential (PET-OMat) chose its cut and starting positions, from which r²SCAN relaxed it, with its middle held. A reconstruction may have been missed, and no other thickness was tried."], "values": {"surface_energy_J_per_m2": 0.88, "work_function_eV": 2.57, "tensile_surface_stress_averaged_over_directions_N_per_m": -0.4, "outer_atoms_move_out_from_slab_middle_A": {"Ca": -0.4}}, "structure": {"cell": {"a": 4.362, "b": 4.267, "c": 18.609}, "sites": [["Ca", "2a", 0, 0, 0], ["Ca", "4j", 0.5, 0, 0.3147], ["Ga", "4i", 0, 0, 0.434], ["Ga", "4j", 0.5, 0, 0.1378]], "relaxed_in": "r²SCAN", "starting_structure": "a calculated one from the Alexandria database", "slab": {"atoms": 56, "thickness_A": 17.0, "surface_cell": {"a": 4.27, "b": 19.11, "gamma": 90.0}}}, "ground_state": {"method": "r²SCAN", "program": "dft", "energy_above_hull_meV_per_atom": 12, "magnetic_order": "none"}, "notes_on_the_results": {"notes": ["Another cut of this face gives 0.88 J/m², as the mean of its two sides."]}, "run_times": {"this_property": ["The learned potential PET-OMat, first guess at the structure, which DFT may not use (7 atoms): 9 s on 4 vCPUs (AMD EPYC).", "The learned potential PET-OMat, screening and relaxations of candidate slabs, 3 runs (at most 112 atoms): from 47 s (1 face) to 3.1 min (14 faces) on 16 vCPUs, summing to 4.7 min.", "r²SCAN relaxation in a fixed cell, 4 runs (cell with vacuum): from 15 s (14 atoms, 81 k-points, 4 steps) to 2.0 min (56 atoms, 18 k-points, 4 steps) on 16 vCPUs (AMD EPYC), summing to 5.5 min.", "r²SCAN single point, 8 runs: from 18 s (14 atoms, 169 k-points, cell with vacuum) to 1.7 min (28 atoms, 78 k-points, cell with vacuum) on 16 vCPUs (AMD EPYC), summing to 6.2 min.", "Together these used 4.4 vCPU-hours.", "These runs were for 4 cuts of its faces together."]}}